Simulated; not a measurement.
{"formula": "Cs3La2PuSe6", "space_group": "C2/m", "property": "magnetic ground state among collinear orders", "method": {"name": "r²SCAN+rVV10", "program": "dft", "known_error": "On compounds of Ce, Yb and the actinides in our tests, it told rightly whether a magnet has a net moment or is an antiferromagnet in 29 of 41, and gave moments to 30 of 43 that have no magnetic order."}, "notes": ["The moments are spins alone, and a site's is that within a sphere whose radius is about 0.4 of its atom's shortest bond.", "The values with spin–orbit coupling rest on a further run, with no atom moved and the spins started along c. All the others leave it out. A small change in an actinide's spin doesn't show that the coupling matters little.", "A partly filled 5f shell has several states in r²SCAN, and a calculation can end in one that is up to 0.1 eV per atom above the lowest, with another gap and another ranking of the magnetic orders.", "The moments on plutonium are the spins alone, without the orbital moment, which opposes the spin and is usually as large or larger. The real moments on plutonium, and their order, may be quite different, or they may vanish. With five 5f electrons plutonium's real moment is about 1 μB at most, and with six it is zero, so a larger spin here doesn't mean a larger real moment.", "r²SCAN puts the filled 5f levels of plutonium too high and the empty ones too low, so the real gap may be much wider than r²SCAN's.", "With spin–orbit coupling a gap in r²SCAN+rVV10 is usually too narrow, so it needn't be nearer the real one than the gap without."], "caution": "Some of these results are doubtful; see the notes after them.", "structure": {"cell": {"a": 7.661, "b": 13.225, "c": 8.689, "beta": 107.09}, "sites": [["Cs", "2a", 0, 0, 0], ["Cs", "4g", 0, 0.3315, 0], ["La", "4h", 0, 0.1665, 0.5], ["Pu", "2d", 0, 0.5, 0.5], ["Se", "4i", 0.2372, 0, 0.6923], ["Se", "8j", 0.2272, 0.3368, 0.6912]], "relaxed_in": "r²SCAN+rVV10", "starting_structure": "a calculated one from the Alexandria database"}, "values": {"magnetic_order": "ferromagnetic", "kind_of_order_is_decided_in_this_method": false, "net_moment_μB_per_formula_unit": 5.0, "magnetisation_T": 0.14, "site_moments_μB": {"Pu": 4.84}, "with_spin_orbit": {"sizes_of_spin_moments_μB": {"Pu": 4.67}, "net_spin_moment_μB_per_formula_unit": 4.86}, "without_it_on_the_same_k_points": {"sizes_of_spin_moments_μB": {"Pu": 4.84}, "net_spin_moment_μB_per_formula_unit": 5.0}, "list_of_orders": [{"order": "spins opposed in half of the Pu–Pu pairs at 7.64 Å and none at 8.69 Å", "energy_meV_per_magnetic_atom": -2.6}, {"order": "parallel spins", "energy_meV_per_magnetic_atom": 0}, {"order": "spins opposed in half of the Pu–Pu pairs at 7.64 Å and all at 8.69 Å", "energy_meV_per_magnetic_atom": 0.6}, {"order": "spins opposed in all of the Pu–Pu pairs at 7.64 Å and all at 8.69 Å", "energy_meV_per_magnetic_atom": 3.0}]}, "ground_state": {"method": "r²SCAN+rVV10", "program": "dft", "energy_above_hull_meV_per_atom": 3}, "notes_on_the_results": {"notes": ["By their coarse meshes of k-points, the list's energies can be several meV off.", "The magnetic order is undecided, since the lowest states are too close to rank with confidence. One of them has opposed spins and no net moment, and the values are for another.", "This is the lowest state found from six collinear starts. The list's distances and energies, per Pu, are from rougher runs with fewer k-points, on the structure relaxed from parallel spins. With the two compared states relaxed and with the full k-points, the best other state lies 0.3 meV per Pu higher. The list leaves out further states, from +3.1 up."]}}